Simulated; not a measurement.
{"material": "amorphous SiO₂/largely crystalline HfO₂ with an oxide layer of 50% Ga and 50% In", "family": "dipole layers between amorphous silica and largely crystalline hafnia", "design": {"dopant": "Ga", "codopant": "In", "share": 50}, "added_cations_1e14_per_cm2": {"Ga": 3.63, "In": 3.63}, "method": "Learned potentials made this structure. NEP89 quenched the two films, and PET-MAD relaxed them, and then, with every mass set to 25 u, melted the middle of the stack at 5000 K, held it at 3200 K for 4.5 ps, cooled it to 1400 K in 9 ps and then to 100 K, and relaxed it. r²SCAN at 500 eV (PAW, Γ point, dipole correction) then relaxed it for up to 12 steps, towards 0.12 eV/Å. Atoms tagged 0 stayed where the potentials put them, and those tagged 2 moved as one body. The undoped stacks' and crystalline oxides' values were calculated beforehand in the DFT code, with the same PAW files. A threshold shift is the vacuum step of a blank, which is the same stack with a layer of HfO₂, less this stack's.", "check_against_measurements": "This method missed its check: for six elements, differences between mean shifts were 0.32 V off, where 0.25 was allowed and predicting no change gives 0.44. That supports a large change's direction, and not its size. The other quantities are unchecked. No measured shift was compared for Ga. No measured shift was compared for In.", "limits": "There is no silicon channel, gate metal or fixed charge, and the layer was put at the interface by hand. The potentials have no explicit long-range electrostatics. PET-MAD's energies favour large dipoles more than r²SCAN's do, so it probably exaggerates differences between layers. The slab's free faces can set its gap. The melt's height is fixed by an assumed volume for each oxide, which the added thickness mostly repeats.", "note": "This is one small glass. Its step scatters from glass to glass by 0.6 to 1.2 V, depending on the layer, so only the mean of many is a prediction. A state's shares are as the DFT code divides it among the atoms, and another division would give other shares.", "zero_of_the_shifts": "The blank only adds HfO₂ to HfO₂, which should shift nothing, yet its vacuum step lies 0.26 ± 0.05 V from that of the stack with no layer, for an unknown cause. So the zero of these shifts is unsure by about that much, and those from the blank were mostly more negative than the measured ones. This layer's mean shift is negative from the blank and positive from the stack with no layer, so the calculation doesn't show which way it moves a threshold.", "threshold_shift_of_all_cells_V": {"mean": -0.091, "standard_error": 0.069, "cells": 128, "mean_from_the_stack_with_no_layer": 0.173}, "r2SCAN": {"vacuum_step_hafnia_less_silica_eV": -2.266, "slab_gap_eV": 2.709, "highest_filled_state_shares": {"O": 0.96, "Si": 0.04, "Hf": 0.0, "In": 0.01, "Ga": 0.0}, "lowest_empty_state_shares": {"O": 0.54, "Si": 0.03, "Hf": 0.03, "In": 0.37, "Ga": 0.03}, "threshold_shift_V": 0.838, "largest_force_left_eV_per_angstrom": 0.098, "dopants": {"Ga": {"effective_coordination_number": 4.12, "oxygen_bond_angstrom": 1.875, "share_of_its_oxygens_on_Si": 0.21, "share_of_its_oxygens_on_Hf": 0.71}, "In": {"effective_coordination_number": 4.56, "oxygen_bond_angstrom": 2.149, "share_of_its_oxygens_on_Si": 0.69, "share_of_its_oxygens_on_Hf": 0.25}}, "Si_O_Si_bridges": 41, "oxygens_on_one_Si": 14, "O_O_bonds": 0}, "structure_from_the_learned_potentials": {"cell_angstrom": [10.5, 10.5, 29.0], "elements": "O Si Si Si O O O Si O O O Si Si O Si O Si Si Si O Si O O Si O O O Si Si O O O O O Si O O Si O O Si O O O O Si O O Si O O O O Si O Si O O O Si Si O O Si O O O O O O O O O O O O O O O Hf O O O Hf O O O Hf O O Hf O Hf O O O O Hf O O O Hf O O Hf O O Hf Hf Hf O O O Hf O Hf O O O O O Hf Hf Hf Hf O O O Hf Hf O O Hf O O O Hf Hf Hf O Hf O O O O In Ga O O In In Ga In O O O O O O O Ga O O Ga", "tags": "00111100000110111001000110100110001110100111110011010100111110001101111012212111111212121221211121122221122121122121221212122111122212221121222111111111111111111111", "positions_angstrom": [[3.377, 3.662, 6.072], [4.443, 4.417, 7.056], [7.21, 6.646, 9.23], [10.311, 9.614, 13.234], [6.401, 7.885, 12.524], [1.756, 5.54, 12.753], [4.053, 10.207, 8.521], [3.452, 9.07, 7.518], [10.32, 10.194, 5.886], [0.429, 7.787, 7.169], [9.6, 4.135, 7.384], [2.612, 9.616, 12.421], [4.26, 0.284, 10.035], [0.727, 4.237, 5.428], [5.106, 3.973, 12.802], [3.164, 10.075, 11.007], [2.891, 6.679, 12.843], [1.226, 7.245, 8.518], [0.24, 4.218, 8.502], [3.34, 6.969, 14.361], [5.361, 7.169, 7.001], [0.87, 9.965, 8.341], [9.397, 2.346, 5.395], [9.572, 8.585, 10.308], [0.384, 1.424, 10.273], [4.699, 8.564, 6.614], [8.76, 2.418, 11.767], [9.644, 3.925, 5.797], [10.428, 0.563, 9.016], [1.242, 10.324, 12.871], [9.267, 10.054, 9.624], [4.219, 6.012, 6.933], [7.773, 5.666, 8.028], [6.551, 6.678, 6.008], [10.181, 2.688, 11.022], [7.768, 2.199, 15.163], [10.036, 3.831, 9.88], [0.819, 9.331, 6.841], [3.814, 1.83, 9.936], [2.749, 7.837, 8.356], [1.814, 3.294, 6.275], [8.37, 7.614, 9.809], [9.484, 0.44, 13.723], [5.037, 3.028, 17.796], [4.229, 6.437, 11.938], [2.904, 3.645, 15.07], [6.019, 4.172, 6.664], [0.948, 5.666, 8.614], [8.178, 0.626, 14.66], [6.277, 2.865, 9.855], [9.992, 1.498, 7.762], [9.662, 8.881, 11.921], [1.41, 1.772, 5.865], [4.711, 3.178, 9.872], [2.364, 9.515, 6.39], [7.235, 5.285, 6.518], [2.261, 8.055, 12.306], [1.441, 3.498, 14.429], [0.466, 7.879, 9.838], [0.781, 4.308, 13.172], [5.863, 6.514, 11.956], [4.112, 3.984, 8.581], [5.928, 7.349, 8.528], [10.37, 1.303, 6.181], [6.548, 5.998, 10.577], [0.823, 3.186, 12.02], [1.483, 3.366, 7.873], [6.944, 0.194, 13.701], [5.704, 0.084, 10.738], [6.208, 5.239, 13.019], [4.417, 3.882, 11.355], [8.346, 4.826, 5.402], [10.421, 9.111, 17.648], [3.457, 5.146, 21.787], [10.456, 10.395, 21.784], [8.682, 1.577, 19.797], [6.956, 7.673, 21.597], [6.883, 1.168, 17.873], [9.779, 4.78, 13.462], [3.515, 7.684, 19.454], [5.374, 6.481, 19.937], [8.807, 9.144, 19.633], [3.988, 8.496, 17.58], [10.457, 3.672, 23.173], [3.55, 2.174, 15.438], [8.705, 2.378, 23.544], [7.434, 4.104, 18.565], [1.706, 1.009, 22.067], [1.911, 10.06, 16.169], [5.206, 7.631, 23.553], [3.457, 3.671, 23.17], [3.424, 0.832, 18.083], [5.208, 1.008, 22.067], [10.123, 6.464, 17.848], [1.543, 6.418, 19.797], [10.468, 1.154, 17.998], [3.455, 2.42, 21.584], [8.641, 10.45, 18.013], [5.223, 1.104, 19.907], [1.71, 4.818, 23.604], [3.456, 10.393, 21.781], [8.707, 6.264, 22.084], [1.706, 2.378, 23.538], [8.7, 6.593, 20.011], [1.444, 5.359, 17.943], [8.707, 10.075, 23.601], [10.457, 5.148, 21.792], [7.064, 7.853, 19.511], [10.456, 8.928, 23.18], [1.601, 10.45, 18.214], [5.694, 7.758, 15.495], [5.207, 2.377, 23.539], [10.449, 2.423, 21.586], [5.518, 5.044, 18.442], [5.207, 4.817, 23.603], [10.353, 7.771, 19.416], [10.448, 7.675, 21.598], [8.704, 7.632, 23.559], [1.694, 1.269, 19.929], [6.955, 2.421, 21.585], [6.976, 9.167, 17.956], [8.706, 1.011, 22.07], [6.77, 2.463, 19.477], [5.209, 6.26, 22.081], [6.958, 3.67, 23.172], [8.449, 10.338, 16.027], [5.151, 8.946, 19.774], [10.198, 4.037, 18.104], [5.22, 10.162, 18.166], [3.457, 8.926, 23.176], [6.959, 5.146, 21.789], [1.708, 10.073, 23.598], [0.099, 2.56, 19.413], [5.206, 10.073, 23.599], [1.704, 7.632, 23.551], [8.708, 4.819, 23.605], [3.804, 6.827, 16.251], [3.6, 2.463, 19.412], [6.957, 8.926, 23.179], [5.12, 3.761, 20.017], [1.707, 6.261, 22.081], [6.958, 10.393, 21.784], [3.454, 7.671, 21.596], [7.119, 6.51, 17.896], [3.698, 9.964, 13.66], [5.692, 9.135, 13.962], [0.737, 8.504, 16.041], [3.554, 5.982, 18.272], [2.681, 4.687, 16.291], [5.803, 2.075, 16.099], [8.026, 3.929, 13.908], [6.791, 6.429, 16.001], [6.906, 1.594, 11.37], [10.447, 8.532, 14.439], [1.772, 7.117, 16.679], [1.986, 3.642, 19.043], [8.088, 5.174, 15.792], [5.278, 5.375, 16.41], [5.077, 0.073, 15.991], [6.178, 2.783, 13.102], [8.72, 5.201, 17.702], [3.999, 4.163, 13.965], [1.805, 8.925, 19.47], [3.34, 0.316, 15.333]]}, "structure_after_r2SCAN": {"cell_angstrom": [10.5, 10.5, 29.0], "elements": "O Si Si Si O O O Si O O O Si Si O Si O Si Si Si O Si O O Si O O O Si Si O O O O O Si O O Si O O Si O O O O Si O O Si O O O O Si O Si O O O Si Si O O Si O O O O O O O O O O O O O O O Hf O O O Hf O O O Hf O O Hf O Hf O O O O Hf O O O Hf O O Hf O O Hf Hf Hf O O O Hf O Hf O O O O O Hf Hf Hf Hf O O O Hf Hf O O Hf O O O Hf Hf Hf O Hf O O O O In Ga O O In In Ga In O O O O O O O Ga O O Ga", "tags": "00111100000110111001000110100110001110100111110011010100111110001101111012212111111212121221211121122221122121122121221212122111122212221121222111111111111111111111", "positions_angstrom": [[3.377, 3.662, 6.072], [4.443, 4.417, 7.056], [7.214, 6.64, 9.206], [10.401, 9.495, 13.152], [6.517, 7.798, 12.411], [1.856, 5.421, 12.598], [4.053, 10.207, 8.521], [3.452, 9.07, 7.518], [10.32, 10.194, 5.886], [0.429, 7.787, 7.169], [9.6, 4.135, 7.384], [2.67, 9.478, 12.286], [4.243, 0.271, 10.017], [0.727, 4.237, 5.428], [5.179, 3.898, 12.75], [3.089, 10.051, 10.885], [2.944, 6.594, 12.692], [1.226, 7.245, 8.518], [0.24, 4.218, 8.502], [3.306, 6.906, 14.227], [5.361, 7.169, 7.001], [0.87, 9.965, 8.341], [9.397, 2.346, 5.395], [9.554, 8.588, 10.257], [0.364, 1.388, 10.289], [4.699, 8.564, 6.614], [8.759, 2.43, 11.791], [9.644, 3.925, 5.797], [10.428, 0.563, 9.016], [1.343, 10.18, 12.841], [9.24, 10.066, 9.598], [4.219, 6.012, 6.933], [7.773, 5.666, 8.028], [6.551, 6.678, 6.008], [10.186, 2.67, 11.002], [7.923, 2.022, 15.027], [10.023, 3.811, 9.872], [0.819, 9.331, 6.841], [3.822, 1.821, 9.934], [2.749, 7.837, 8.356], [1.814, 3.294, 6.275], [8.345, 7.637, 9.771], [9.653, 0.362, 13.649], [5.125, 2.725, 17.538], [4.319, 6.38, 11.856], [2.958, 3.417, 14.902], [6.019, 4.172, 6.664], [0.948, 5.666, 8.614], [8.3, 0.476, 14.499], [6.315, 2.745, 9.824], [9.992, 1.498, 7.762], [9.659, 8.852, 11.862], [1.41, 1.772, 5.865], [4.758, 3.135, 9.83], [2.364, 9.515, 6.39], [7.235, 5.285, 6.518], [2.297, 7.932, 12.095], [1.462, 3.393, 14.327], [0.448, 7.88, 9.815], [0.854, 4.245, 13.072], [5.949, 6.423, 11.894], [4.112, 3.984, 8.581], [5.928, 7.349, 8.528], [10.37, 1.303, 6.181], [6.614, 5.894, 10.519], [0.882, 3.105, 11.949], [1.483, 3.366, 7.873], [7.088, 0.094, 13.479], [5.656, 0.009, 10.757], [6.281, 5.148, 12.956], [4.508, 3.848, 11.305], [8.346, 4.826, 5.402], [10.524, 8.808, 17.417], [3.584, 4.784, 21.521], [10.583, 10.032, 21.518], [8.8, 1.222, 19.524], [7.082, 7.311, 21.331], [6.982, 0.873, 17.604], [9.865, 4.757, 13.33], [3.641, 7.384, 19.21], [5.502, 6.152, 19.698], [8.921, 8.81, 19.392], [4.104, 8.214, 17.341], [10.584, 3.31, 22.907], [3.591, 1.927, 15.164], [8.832, 2.016, 23.278], [7.537, 3.788, 18.313], [1.833, 0.646, 21.801], [2.028, 9.74, 15.942], [5.332, 7.268, 23.286], [3.584, 3.308, 22.904], [3.54, 0.52, 17.8], [5.335, 0.645, 21.801], [10.224, 6.157, 17.584], [1.653, 6.082, 19.56], [10.601, 0.848, 17.726], [3.582, 2.057, 21.318], [8.755, 10.147, 17.778], [5.342, 0.77, 19.638], [1.837, 4.456, 23.338], [3.583, 10.03, 21.515], [8.833, 5.902, 21.818], [1.832, 2.015, 23.272], [8.823, 6.243, 19.746], [1.544, 5.04, 17.735], [8.834, 9.712, 23.335], [10.584, 4.786, 21.525], [7.182, 7.534, 19.261], [10.582, 8.565, 22.914], [1.718, 10.121, 17.966], [5.786, 7.481, 15.272], [5.333, 2.014, 23.273], [10.576, 2.061, 21.32], [5.613, 4.73, 18.194], [5.334, 4.455, 23.336], [10.468, 7.448, 19.16], [10.574, 7.312, 21.332], [8.831, 7.269, 23.293], [1.823, 0.923, 19.668], [7.082, 2.059, 21.318], [7.096, 8.865, 17.72], [8.833, 0.649, 21.804], [6.889, 2.142, 19.211], [5.336, 5.897, 21.814], [7.085, 3.308, 22.906], [8.48, 10.065, 15.8], [5.274, 8.631, 19.528], [10.296, 3.734, 17.911], [5.347, 9.858, 17.914], [3.583, 8.564, 22.91], [7.085, 4.784, 21.523], [1.834, 9.711, 23.332], [0.225, 2.224, 19.153], [5.332, 9.711, 23.333], [1.831, 7.269, 23.285], [8.835, 4.457, 23.339], [3.918, 6.555, 16.038], [3.715, 2.132, 19.145], [7.084, 8.563, 22.912], [5.24, 3.424, 19.762], [1.834, 5.898, 21.815], [7.084, 10.031, 21.518], [3.581, 7.309, 21.33], [7.209, 6.205, 17.66], [3.813, 9.766, 13.465], [5.831, 9.021, 13.866], [0.866, 8.176, 15.827], [3.69, 5.692, 18.061], [2.806, 4.401, 16.168], [5.911, 1.852, 15.812], [8.181, 3.726, 13.711], [6.886, 6.148, 15.76], [6.93, 1.46, 11.353], [10.502, 8.339, 14.282], [1.892, 6.827, 16.536], [2.093, 3.301, 18.803], [8.209, 4.919, 15.588], [5.391, 5.076, 16.164], [5.189, -0.167, 15.717], [6.201, 2.677, 13.109], [8.819, 4.902, 17.471], [4.031, 4.069, 13.867], [1.921, 8.597, 19.225], [3.411, 0.079, 15.123]]}, "run_times": ["melt and quench of 2 cells with the learned potential PET-MAD, 64 runs (164 atoms): 2,065 to 4,685 s each on 4 vCPUs (AMD EPYC, Intel Xeon).", "r²SCAN relaxation, 128 runs (164 atoms): 97 to 764 s each on 16 vCPUs (AMD EPYC, Intel Xeon).", "HSE06 single point, 4 runs (164 atoms): 404 to 773 s each on 16 vCPUs (AMD EPYC, Intel Xeon)."]}